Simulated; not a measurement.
{"fragment": "CH3CH2OH", "formula": "C2H6O", "covered_by": "(EtCp)*, 3 in the cell, or 1.9 a nm²", "abbreviations": {"EtCp": "ethylcyclopentadienyl, C7H9"}, "face": "Ru(0001)", "about": "Part of a network of reactions for the thermal atomic layer deposition of Ru on itself. The slab was cut from the crystal at rev-vdW-DF2's lattice (a = 2.711, c = 4.276 Å), and is 6.4 Å thick, with its lowest 50% of atoms held. In rev-vdW-DF2's tests of this slab with Cl, CO and an adatom, a finer k-mesh than the energies' moved an energy of adsorption by up to 0.01 eV (0.5%), a wider cell (where the site was the same) by 0.01 eV (0.6%), and more held layers by 0.07 eV (3.3%), where the percentages are of those energies' mean size.", "method": "Plane-wave PAW DFT in our DFT code. rev-vdW-DF2 made the structures and vibrations, from starts that learned potentials proposed, and r²SCAN+rVV10, optB88-vdW and RPBE are single points on those structures. optB88-vdW is close kin to rev-vdW-DF2, so their agreement shows little. RPBE has no dispersion, so it binds large fragments too weakly, to the slab and to each other. A star marks what is adsorbed. Energies are electronic, with no zero-point energy unless they say so. PET-MAD ran with D3 dispersion. The slab is Ru100, with its lowest 50 atoms held, in a cell of 1.59 nm² by 25 Å, with a dipole correction. Its k-mesh is 2×2 shifted for structures and 3×3 shifted for energies, which are extrapolated from a Gaussian smearing of 0.2 eV. Each energy had a search for lower electronic states. rev-vdW-DF2's also tested for a magnet, and the other methods have spin only where it found one. In a bond or a structure the slab's atoms are marked (s) and the layer's (l), and z is from the slab's highest atom under the layer alone. Atoms count as bonded within 1.22 times the sum of their covalent radii plus 0.1 Å, and hollows of different stacking aren't told apart. Wavenumbers are with the slab held still, so by the reduced mass the stretch of a bond to one of its atoms is too low, by up to about half where that atom is much the lighter. The layer is held still too, so the stretch of a heavy atom's bond to one of its light atoms can be several times too low. The layer's copies are spectators, and whatever the equation names is added to them. Every structure has that same count, which stay whole on the slab but are arranged anew, and its energy is taken against the layer alone, as its own search arranged it, which needn't be the lowest way. What is added can squeeze the spectators into the rest of a small cell, which can cost more than on a wide face at this coverage. Only a metal atom that is added, bare or in a complex, may bond to spectators, and not if one of its ligands is their like. Any other bond to one counts as another species, and so as another step. Whether such a layer would form, or last at a process's temperature, isn't tested here.", "the_layer_alone_in_rev-vdW-DF2": {"copies_by_their_bonds": {"C to 1 Ru (×4); C to 2 Ru": 2, "C to 1 Ru (×5)": 1}}, "known_errors": ["Against 9 binding energies of H, O and small molecules on Ru, Rh and Ir, derived from measurements, the mean absolute error was 0.33 eV (29% of the mean size) in rev-vdW-DF2, 0.49 (43%) in r²SCAN+rVV10, 0.33 (29%) in optB88-vdW and 0.29 (25%) in RPBE. In rev-vdW-DF2, all of them were too strong. RPBE's error is mostly that of NH₃ and two alkanes, which it binds too weakly or not at all. In rev-vdW-DF2, 7 differences between them of over 0.2 eV (0.61 on average) were 25% off, and 100% had the right sign. So rev-vdW-DF2 missed our pass mark (0.2 eV and 25%, with differences under 50% off and 85% right in sign). Trends between faces are barely tested. No measured case had a halogen, a precursor or a large ligand, or was on Mo or a compound.", "That check is of clean faces. Among spectators only two values were checked, water's binding among O on Ru and CO's barrier to burning among O on Rh (with 0.44 of a layer, against the measured 0.5), and the mean absolute error was 0.18 eV (20% of the mean size) in rev-vdW-DF2, 0.33 (37%) in r²SCAN+rVV10, 0.18 (21%) in optB88-vdW and 0.27 (30%) in RPBE. These are too few for a pass.", "A lower arrangement may exist. A fragment that is no step's reactant has seldom had such a start.", "Of 161 random states and tops on covered faces, a search twice as long from another seed found one lower by over 0.1 eV for 29 (18%), by 1.12 eV at most, and only a higher one for 25. It found one for 1 of the 2 that had none.", "In 14 random cases with no spin in the narrower cells, VASP's r²SCAN+rVV10 gave the saddles' heights over their two ends within 0.008 eV of this program's on average (1.0% of their mean size), and 0.04 eV at worst."], "search": "The learned potential PET-MAD relaxed 73 starts, and then 64 changes to the lowest. Another learned potential relaxed the lowest again. DFT relaxed 4 of the proposed structures.", "reaction": "CH3CH2OH(g) → CH3CH2OH*", "its_energy_eV": {"covered": {"rev-vdW-DF2": -0.65, "r²SCAN+rVV10": -0.84, "optB88-vdW": -0.75, "RPBE": 0.59, "range": "1.43 eV, 202% of their mean size (0.19 eV without RPBE)", "signs": "differ, but only by RPBE's"}, "clean": {"rev-vdW-DF2": -0.83, "r²SCAN+rVV10": -1.02, "optB88-vdW": -0.88, "RPBE": -0.03}}, "rise_from_the_clean_face_eV": {"rev-vdW-DF2": 0.18, "r²SCAN+rVV10": 0.18, "optB88-vdW": 0.13, "RPBE": 0.62, "range": "0.49 eV, 177% of their mean size (0.05 eV without RPBE)", "signs": "agree"}, "in_rev-vdW-DF2": {"bonded": "no bond to the slab", "bonded_on_the_clean_face": "O to 1 Ru", "bonds_to_the_slab_Å": "none, and the nearest contact is 2.39 Å", "own_bonds_Å": {"C1–H2": 1.1, "C1–H3": 1.1, "C1–H4": 1.11, "C1–C5": 1.51, "C5–H6": 1.11, "C5–H7": 1.1, "C5–O8": 1.45, "O8–H9": 0.99}, "bader_charge_e": -0.05, "bader_charges_e": {"C1": 0.02, "H2": 0.0, "H3": -0.0, "H4": 0.0, "C5": 0.45, "H6": 0.01, "H7": -0.0, "O8": -1.06, "H9": 0.52}, "work_function_eV": {"the_layer_alone": 3.76, "with_it": 3.51}, "wavenumbers_cm-1": "69 78 113 120 152 202 284 412 554 783 851 1007 1039 1124 1210 1245 1338 1380 1415 1425 1441 2828 2866 2928 2974 3010 3221", "to_the_nearest_spectators_Å": ["H4–H(l) 2.31", "H4–H(l) 2.39", "O8–H(l) 2.58"], "structure_Å": "C1 0.00 0.00 3.40; H2 -0.83 0.38 4.01; H3 0.94 0.15 3.95; H4 0.04 0.59 2.46; C5 -0.22 -1.45 3.07; H6 -1.15 -1.59 2.49; H7 -0.28 -2.07 3.98; O8 0.91 -1.92 2.28; H9 0.72 -2.86 2.00; H(l) -1.38 2.41 2.49; H(l) 2.21 1.56 2.23; H(l) 3.08 -3.31 2.26"}, "notes": ["Some of the clean face's values are from a cell of another width.", "CH3CH2OH* is bound differently on the clean face (O to 1 Ru), so the two faces' values are of unlike states."], "run_times": ["a search for a fragment's layers with the learned potential PET-MAD (244 atoms): 4,527 s on 16 vCPUs (AMD EPYC).", "anneals by molecular dynamics, and relaxations with a learned potential, and not DFT (148 atoms): 138 s on one shared H100.", "relaxations with a learned potential, and not DFT, 2 runs (148 to 157 atoms): 2 to 3 s each on one shared H100.", "rev-vdW-DF2 relaxation of a slab in our DFT code, 8 runs (148 to 157 atoms): 460 to 2,277 s each on 16 vCPUs (AMD EPYC, Intel Xeon).", "rev-vdW-DF2 single point on a slab in our DFT code, with a search for lower electronic states, 5 runs (148 to 157 atoms): 71 to 2,131 s each on 16 vCPUs (AMD EPYC, Intel Xeon).", "a search for a fragment's poses with the learned potential PET-MAD (109 atoms): 677 s on 16 vCPUs (AMD EPYC).", "a search for a fragment's poses among spectators with the learned potential PET-MAD (157 atoms): 765 s on 16 vCPUs (AMD EPYC).", "r²SCAN+rVV10 single point on a slab in our DFT code, with a search for lower electronic states, 2 runs (148 to 157 atoms): 371 to 482 s each on 16 vCPUs (AMD EPYC).", "optB88-vdW single point on a slab in our DFT code, with a search for lower electronic states, 2 runs (148 to 157 atoms): 120 to 160 s each on 16 vCPUs (AMD EPYC).", "RPBE single point on a slab in our DFT code, with a search for lower electronic states, 2 runs (148 to 157 atoms): 97 to 191 s each on 16 vCPUs (AMD EPYC, Intel Xeon).", "rev-vdW-DF2 force constants of an adsorbate by finite differences in our DFT code, 2 runs (157 atoms): 1,187 to 4,110 s each on 16 vCPUs (AMD EPYC, Intel Xeon)."]}